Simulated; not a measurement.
{"reaction": "V(NiPr2)4 → V(NiPr2)3 + NiPr2", "what": "Loss of NiPr2 from tetrakis(diisopropylamido)vanadium as a radical, in the gas", "ligands": {"NiPr2": "diisopropylamido"}, "about": "Each species is calculated as one uncharged molecule in vacuum, in its lowest form found, whatever its form in a real solid, liquid or vapour. Molecules are chosen to fill series, and some have never been made.", "series": ["Loss of NiPr2 from M(NiPr2)4 as a radical, in the gas", "Loss of X from VX4 as a radical, in the gas"], "method": {"program": "The DFT code, in Gaussian basis sets, with all electrons and scalar relativity (X2C).", "structures": "Shapes, conformers and spins were searched with the learned potential OrbMol-v2. The lowest few of each spin were then relaxed in PBE0-D3(BJ), which also gave the harmonic vibrations. That used x2c-TZVPPall on C and H, and the energies' basis on other atoms.", "energies": "Single points on those structures, each with a search for lower electronic states, in x2c-TZVPPall (quadruple zeta from K on) with added diffuse functions, and with no counterpoise correction. Open shells are unrestricted, and so is a singlet where that lowers it. Each species has the spin that is lowest in ωB97M-V, which is the main method. ωB97M(2) is a double hybrid. Its second-order term can fail badly for a partly filled d shell, above all in the first row.", "thermal_terms": "An ideal gas at 1 bar, of rigid rotors with PBE0-D3(BJ)'s unscaled harmonic vibrations. The entropy of modes under about 100 cm⁻¹ is damped by Grimme's formula. Only one conformer counts, so entropies and free energies of floppy molecules are rough. All the methods share these terms, and the spin–orbit shift.", "charges_and_bond_orders": "Intrinsic charges and spin populations come from the DFT code's own form of intrinsic atomic orbitals, and bond orders are Wiberg–Mayer indices in similar orbitals.", "spin_orbit_coupling": "Only degenerate radicals' first-order lowering is counted, from their PBE0 orbitals, or for a free atom from the DFT code's built-in PBE atom."}, "check_against_measurements": "This reaction counts as unchecked, as the check had too few cases like it. On 30 measured transition metals' bond enthalpies (nearly all to F, Cl or methyl, and none of them to Zr or Hf), ωB97M-V is off by a mean of 18 kJ/mol (4.8%), and passes the marks that were set beforehand.", "check_of_the_search": "Of 139 random reactions that were searched again, with 2.5 times the effort and other random starts, 0 of 263 species and 2 of 32 saddles came out over 4 kJ/mol lower. The largest fall in a barrier was 41 kJ/mol (13%). The reaction enthalpies moved by a mean of 0.1 kJ/mol (0.04%). That leaves out 1 whose repeat hadn't ended.", "products_less_reactants": {"enthalpy_at_298_K_kJ_per_mol": {"ωB97M-V": 189.1, "PBE0-D3(BJ)": 189.8, "r²SCAN-D4": 211.8, "ωB97M(2)": 236.8}, "agreement": "The 4 values agree on its sign. They span 48 kJ/mol, or 25% of ωB97M-V's.", "its_parts_kJ_per_mol": {"ωB97M-V electronic energy": 208.1, "spin–orbit shift": 0.0, "PBE0-D3(BJ) zero-point energy": -23.7, "heating to 298 K": 4.7}, "PBE0-D3(BJ)_entropy_at_298_K_J_per_mol_K": 249, "ωB97M-V_Gibbs_energy_at_1_bar_kJ_per_mol": {"298 K": 115, "500 K": 67, "700 K": 20}, "D3(BJ)_dispersion's_part_of_PBE0's_value_kJ_per_mol": 61.9}, "the_broken_bond_in_PBE0-D3(BJ)": {"ligand": "NiPr2", "distances_Å": {"V–N": 1.896}, "bond_order": 0.91, "relaxed_force_constant_N_per_m": 274, "ligand's_intrinsic_charge_e": -0.34, "ligand's_Bader_charge_e": -0.5, "electronic_energy_to_part_the_unrelaxed_fragments_kJ_per_mol": 319, "their_relaxation_afterwards_kJ_per_mol": {"the rest": -66, "the ligand": -44}}, "ceilings_on_the_rate": {"method": "A rough ceiling, as no path was searched: the equilibrium constant, times the rate at which the two products would rejoin if every collision of hard spheres 5 Å across did so, and at most kT/h. A barrier to rejoining, a change of spin or the need to line up makes the real rate lower, perhaps by powers of ten. It's the forward rate alone, in the high-pressure limit, so a small molecule at a reactor's pressure can be far slower, and a surface far faster. The rates aren't checked against measurements, and an error of 10 kJ/mol changes one 8-fold at 300 °C. The methods share their entropies, whose error can be tenfold too, and isn't in the spread.", "200 °C": {"log10_of_the_rate_per_s": {"ωB97M-V": 1.6, "PBE0-D3(BJ)": 1.5, "r²SCAN-D4": -0.9, "ωB97M(2)": -3.7}, "spread_across_methods_in_powers_of_ten": 5.3, "in_ωB97M-V": {"set_by": "the products' parting", "ΔH_kJ_per_mol": 188, "log10_of_the_prefactor_of_exp(−ΔH/RT)_per_s": 22.3}}, "300 °C": {"log10_of_the_rate_per_s": {"ωB97M-V": 5.1, "PBE0-D3(BJ)": 5.0, "r²SCAN-D4": 3.0, "ωB97M(2)": 0.7}, "spread_across_methods_in_powers_of_ten": 4.3, "in_ωB97M-V": {"set_by": "the products' parting", "ΔH_kJ_per_mol": 187, "log10_of_the_prefactor_of_exp(−ΔH/RT)_per_s": 22.1}}, "400 °C": {"log10_of_the_rate_per_s": {"ωB97M-V": 7.5, "PBE0-D3(BJ)": 7.5, "r²SCAN-D4": 5.7, "ωB97M(2)": 3.8}, "spread_across_methods_in_powers_of_ten": 3.7, "in_ωB97M-V": {"set_by": "the products' parting", "ΔH_kJ_per_mol": 186, "log10_of_the_prefactor_of_exp(−ΔH/RT)_per_s": 21.9}}}, "species": [{"species": "V(NiPr2)4", "name": "tetrakis(diisopropylamido)vanadium", "formula": "C24H56N4V", "spin": "doublet", "⟨S²⟩_in_ωB97M-V": 0.766, "starts_relaxed": {"by the learned potential": 56, "by DFT, until clearly higher": 2}, "in_PBE0-D3(BJ)": {"bonds_to_the_centre": [{"ligand": "NiPr2", "count": 2, "distances_Å": {"V–N": 1.896}, "bond_order": 0.91, "relaxed_force_constant_N_per_m": 274, "ligand's_intrinsic_charge_e": -0.34}, {"ligand": "NiPr2", "count": 2, "distances_Å": {"V–N": 1.876}, "bond_order": 0.95, "relaxed_force_constant_N_per_m": 293, "ligand's_intrinsic_charge_e": -0.3}], "angles_degrees": {"N–V–N": [104, 107, 109, 115, 116]}, "centre's_charge_e": {"intrinsic": 1.28, "Bader": 1.94}, "centre's_intrinsic_spin_population": 1.17, "dipole_moment_D": 0.33, "highest_filled_level_eV": -5.48, "orbital_gap_eV": 4.69, "zero_point_energy_kJ_per_mol": 2057.7, "entropy_at_298_K_J_per_mol_K": 927, "strongest_harmonic_infrared_bands_[cm⁻¹,km/mol]": [[969, 167], [3051, 245], [3056, 163], [3121, 175], [3127, 174]], "atoms_Å": "V 0.000 0.000 0.000; C -1.013 2.976 2.416; C -1.203 2.439 0.999; C -1.937 3.497 0.166; N -0.020 1.858 0.377; C 1.219 2.628 0.265; C 2.017 2.822 1.557; C 1.080 3.964 -0.459; H -0.461 2.273 3.039; H -0.482 3.928 2.414; H -1.988 3.149 2.878; H -1.901 1.600 1.087; H -1.972 3.233 -0.891; H -1.467 4.476 0.247; H -2.964 3.598 0.525; H 1.852 2.005 -0.366; H 2.113 1.885 2.103; H 3.023 3.171 1.309; H 1.572 3.559 2.225; H 0.499 3.860 -1.376; H 2.073 4.336 -0.724; H 0.608 4.724 0.166; C 0.689 -0.331 -3.630; C 1.214 0.530 -2.479; C 2.410 1.352 -2.960; N 1.405 -0.198 -1.227; C 2.562 -1.057 -1.012; C 3.811 -0.296 -0.559; C 2.929 -2.005 -2.151; H -0.108 -0.986 -3.283; H 0.289 0.310 -4.420; H 1.472 -0.945 -4.074; H 0.420 1.256 -2.256; H 2.102 1.975 -3.802; H 2.798 2.008 -2.182; H 3.223 0.714 -3.307; H 2.276 -1.696 -0.174; H 4.268 0.263 -1.376; H 4.558 -0.997 -0.179; H 3.574 0.411 0.238; H 3.337 -1.473 -3.011; H 3.698 -2.699 -1.804; H 2.074 -2.591 -2.487; C -3.088 -2.651 -0.809; C -1.783 -2.019 -1.296; C -0.625 -2.934 -0.936; N -1.565 -0.652 -0.830; C -2.534 0.347 -1.290; C -3.789 0.455 -0.417; C -2.926 0.235 -2.759; H -3.967 -2.161 -1.223; H -3.121 -3.699 -1.114; H -3.160 -2.614 0.280; H -1.836 -2.003 -2.395; H 0.320 -2.527 -1.290; H -0.773 -3.910 -1.403; H -0.549 -3.079 0.140; H -2.015 1.301 -1.193; H -4.273 1.421 -0.582; H -3.539 0.374 0.641; H -4.522 -0.319 -0.644; H -3.522 -0.656 -2.962; H -3.532 1.100 -3.037; H -2.049 0.216 -3.406; C 2.202 -2.264 2.337; C 1.479 -0.912 2.275; C 1.510 -0.260 3.655; N 0.178 -0.940 1.620; C -0.996 -1.485 2.303; C -0.790 -2.850 2.955; C -1.673 -0.542 3.299; H 1.869 -2.866 3.182; H 3.277 -2.103 2.453; H 2.039 -2.846 1.430; H 2.095 -0.277 1.628; H 1.010 0.708 3.651; H 1.033 -0.891 4.406; H 2.546 -0.108 3.968; H -1.724 -1.630 1.503; H -0.313 -3.558 2.278; H -1.760 -3.259 3.243; H -0.185 -2.783 3.861; H -1.859 0.432 2.850; H -2.637 -0.963 3.601; H -1.083 -0.391 4.202"}}, {"species": "V(NiPr2)3", "name": "tris(diisopropylamido)vanadium", "formula": "C18H42N3V", "spin": "triplet", "⟨S²⟩_in_ωB97M-V": 2.016, "spins_tried": ["singlet", "triplet"], "electronic_energies_of_other_low_spins_over_this_one_kJ_per_mol": {"broken-symmetry singlet (a mixture of spins, with ⟨S²⟩ = 0.98 in ωB97M-V)": {"ωB97M-V": 46.8, "PBE0-D3(BJ)": 41.5, "r²SCAN-D4": 31.0, "ωB97M(2)": 36.6}}, "starts_relaxed": {"by the learned potential": 70, "by DFT, until clearly higher": 3}, "in_PBE0-D3(BJ)": {"bonds_to_the_centre": [{"ligand": "NiPr2", "count": 2, "distances_Å": {"V–N": 1.92}, "bond_order": 0.79, "relaxed_force_constant_N_per_m": 249, "ligand's_intrinsic_charge_e": -0.44}, {"ligand": "NiPr2", "count": 1, "distances_Å": {"V–N": 1.91}, "bond_order": 0.83, "relaxed_force_constant_N_per_m": 263, "ligand's_intrinsic_charge_e": -0.42}], "angles_degrees": {"N–V–N": [119, 123]}, "centre's_charge_e": {"intrinsic": 1.3, "Bader": 1.76}, "centre's_intrinsic_spin_population": 2.09, "dipole_moment_D": 0.23, "highest_filled_level_eV": -5.11, "orbital_gap_eV": 3.59, "zero_point_energy_kJ_per_mol": 1531.5, "entropy_at_298_K_J_per_mol_K": 787, "strongest_harmonic_infrared_bands_[cm⁻¹,km/mol]": [[1204, 234], [1220, 288], [3045, 157], [3118, 255], [3128, 238]], "atoms_Å": "V 0.000 0.000 0.000; C 3.126 -0.381 -0.749; C 2.276 -1.574 -1.148; C 2.106 -1.600 -2.666; N 0.991 -1.577 -0.464; C 0.443 -2.916 -0.314; C -1.042 -2.869 0.005; C 1.162 -3.713 0.774; H 4.096 -0.413 -1.250; H 2.638 0.549 -1.052; H 3.298 -0.354 0.327; H 2.834 -2.477 -0.863; H 1.647 -0.666 -3.001; H 1.465 -2.425 -2.981; H 3.068 -1.712 -3.172; H 0.560 -3.465 -1.262; H -1.442 -3.875 0.139; H -1.612 -2.394 -0.796; H -1.213 -2.319 0.935; H 0.798 -4.742 0.810; H 2.240 -3.748 0.609; H 0.987 -3.252 1.749; C -1.532 -0.273 -2.605; C -0.998 1.147 -2.547; C -2.147 2.137 -2.720; N -0.235 1.356 -1.325; C 0.332 2.692 -1.202; C 1.089 2.831 0.106; C 1.241 3.073 -2.367; H -2.271 -0.449 -1.817; H -2.033 -0.456 -3.557; H -0.725 -1.002 -2.503; H -0.331 1.264 -3.415; H -2.714 1.905 -3.624; H -2.828 2.085 -1.866; H -1.797 3.166 -2.807; H -0.484 3.430 -1.168; H 0.454 2.582 0.958; H 1.973 2.185 0.121; H 1.443 3.855 0.238; H 2.056 2.352 -2.467; H 1.676 4.061 -2.201; H 0.705 3.107 -3.316; C -2.217 2.249 2.026; C -2.128 0.725 1.981; C -3.094 0.187 0.941; N -0.765 0.273 1.739; C 0.026 0.215 2.959; C -0.348 -0.982 3.831; C 1.512 0.156 2.645; H -1.504 2.668 2.738; H -1.993 2.660 1.038; H -3.216 2.581 2.318; H -2.461 0.345 2.956; H -3.082 -0.903 0.910; H -2.835 0.571 -0.049; H -4.113 0.513 1.155; H -0.151 1.127 3.551; H 0.194 -0.959 4.780; H -0.096 -1.911 3.314; H -1.414 -1.004 4.058; H 2.100 0.091 3.563; H 1.847 1.044 2.105; H 1.738 -0.730 2.044"}}, {"species": "NiPr2", "name": "diisopropylaminyl radical", "formula": "C6H14N", "smiles": "CC(C)[N]C(C)C", "spin": "doublet", "⟨S²⟩_in_ωB97M-V": 0.754}], "run_times": ["search over shapes, conformers and spins, with the learned potential OrbMol-v2, 3 runs (21 to 85 atoms): 61 to 2,708 s each on 4 vCPUs (AMD EPYC).", "PBE0-D3(BJ) relaxations and vibrations, in the DFT code (85 atoms): 236 s on one H200.", "single points in four functionals, with PBE0's charges and bond orders, in the DFT code (85 atoms): 122 s on one H200.", "PBE0-D3(BJ) relaxations and vibrations, in the DFT code (64 atoms): 15,003 s on 32 vCPUs (AMD EPYC).", "single points in four functionals, with PBE0's charges and bond orders, in the DFT code, 2 runs (64 atoms): 1,288 to 2,232 s each on 32 vCPUs (AMD EPYC, Intel Xeon).", "PBE0-D3(BJ) relaxations and vibrations, in the DFT code (21 atoms): 71 s on 8 vCPUs (AMD EPYC).", "single points in four functionals, with PBE0's charges and bond orders, in the DFT code (21 atoms): 65 s on 8 vCPUs (AMD EPYC).", "PBE0-D3(BJ) single points of the two unrelaxed fragments, in the DFT code (64 atoms): 80 s on 32 vCPUs (AMD EPYC)."]}